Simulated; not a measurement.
{"formula": "Sr3CaPd2", "space_group": "C2/m", "property": "electric field gradients and quadrupole couplings", "method": {"name": "r²SCAN+rVV10", "program": "our DFT code", "known_error": "In our tests on 74 crystals, 83 quadrupole couplings of various elements lay typically 10% from the measured ones, and within 25% four times in five, though small ones can be far off."}, "notes": ["The gradients are for atoms at rest. Vzz is the tensor's principal value of largest size. A coupling is the size of eQVzz/h, for the isotope's tabulated quadrupole moment Q (Stone, IAEA, INDC(NDS)-0833, 2021). A site's number counts its element's sites in the structure's order."], "caution": "Some of these results are doubtful; see the notes after them.", "values": {"sites": {"Sr1": {"Vzz_1e21_V_per_m2": 4.81, "asymmetry": 0.81, "isotope": "87Sr", "quadrupole_coupling_size_MHz": 35.5, "highest_NQR_line_MHz": 5.58}, "Sr2": {"Vzz_1e21_V_per_m2": 4.89, "asymmetry": 0.5, "isotope": "87Sr", "quadrupole_coupling_size_MHz": 36.1, "highest_NQR_line_MHz": 5.89}, "Sr3": {"Vzz_1e21_V_per_m2": -2.75, "asymmetry": 0.38, "isotope": "87Sr", "quadrupole_coupling_size_MHz": 20.3, "highest_NQR_line_MHz": 3.34}, "Ca": {"Vzz_1e21_V_per_m2": -1.69, "asymmetry": 0.88, "Vzz_axis": "towards a neighbouring Pd", "isotope": "43Ca", "quadrupole_coupling_size_MHz": 1.67, "highest_NQR_line_MHz": 0.327}, "Pd1": {"Vzz_1e21_V_per_m2": 7.38, "asymmetry": 0.27, "isotope": "105Pd", "quadrupole_coupling_size_MHz": 118, "highest_NQR_line_MHz": 34.8}, "Pd2": {"Vzz_1e21_V_per_m2": 7.1, "asymmetry": 0.14, "isotope": "105Pd", "quadrupole_coupling_size_MHz": 113, "highest_NQR_line_MHz": 33.9}}}, "structure": {"cell": {"a": 18.089, "b": 4.411, "c": 12.357, "beta": 121.73}, "sites": [["Sr", "4i", 0.0921, 0, 0.436], ["Sr", "4i", 0.0941, 0, 0.9545], ["Sr", "4i", 0.3391, 0, 0.2495], ["Ca", "4i", 0.3255, 0, 0.7368], ["Pd", "4i", 0.2675, 0, 0.9424], ["Pd", "4i", 0.2685, 0, 0.4453]], "relaxed_in": "r²SCAN+rVV10", "starting_structure": "a calculated one from the Alexandria database"}, "ground_state": {"method": "r²SCAN+rVV10", "program": "our DFT code", "energy_above_hull_meV_per_atom": 27, "magnetic_order": "none"}, "notes_on_the_results": {"notes": ["The gradient at Pd1 and Pd2 is what is left of large parts that cancel. In our repeats of gradients over 0.3 × 10²¹ V/m² that passed our other checks, our DFT code's and VASP's sizes differed by over a quarter at 3 of 36 sites of Pd and 12 of 55 of Pt.", "At Sr1, Sr2, Sr3, Pd1 and Pd2, a coarser mesh of k-points may change the gradient by up to a quarter, or by 0.04 × 10²¹ V/m² where it is small.", "Where the asymmetry is near 1, Vzz's sign and axis say little."]}, "run_times": {"this_property": ["Our DFT code, r²SCAN+rVV10 single point with electric field gradients, 2 runs (12 atoms): 24 s (240 k-points) and 45 s (450 k-points) on 16 vCPUs (AMD EPYC)."]}}